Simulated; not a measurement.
{"formula": "TaNbPd2B2", "space_group": "Amm2", "property": "relaxed structure and formation energy", "method": {"name": "r²SCAN", "program": "dft", "known_error": "On alloys and other crystals with few anions or none in our tests, it missed measured formation enthalpies by 0.05 eV per atom and volumes by 1.5% on average. Its competing phases and elements may have used any of our builds. Put on one zero, their energies agreed within 0.13 meV per atom in nine of ten, but about one magnetic run in fifty ended in another state."}, "notes": ["A learned potential took the relaxation's first steps, and DFT finished it. No distortion of lower symmetry was looked for, except any that an order of spins or orbitals brings, so the crystal may be unstable against one.", "The values with spin–orbit coupling rest on a further run, with no atom moved. All the others leave it out.", "The hull is built from a list of measured and predicted phases of these elements, in the same method. Most of those were relaxed by a learned potential and then loosely by DFT, which in a few left the potential's cell as it was.", "In our tests the cohesive energies of 22 transition metals missed by 0.4 eV per atom on average, and a compound carries its elements' errors in proportion.", "The states at the Fermi level are averaged over about 0.1 eV.", "A label such as Pd1 counts that element's sites, in the structure's order.", "Our list of phases has no other structure of this formula, so none was compared."], "values": {"formation_energy_eV_per_atom": -0.661, "energy_above_hull_meV_per_atom": 10, "cohesive_energy_eV_per_atom": 6.49, "band_gap_eV": 0.0, "states_at_fermi_level_per_eV_per_atom": 0.4, "unenhanced_sommerfeld_coefficient_mJ_per_K2_per_mol_of_atoms": 0.94, "density_g_per_cm3": 11.32, "volume_Å3_per_atom": 12.42, "magnetic_order": "none", "formation_energy_with_spin_orbit_eV_per_atom": -0.659, "band_gap_with_spin_orbit_eV": 0.0, "states_at_fermi_level_with_spin_orbit_per_eV_per_atom": 0.4, "dimensions_of_bonding": 3, "is_polar": true, "nearest_neighbours_Å": {"B–B": 1.78, "Pd–B": 2.35, "Nb–B": 2.41, "Ta–B": 2.41}, "neighbours": {"Ta": "6 B (2 at 2.41 and 4 at 2.44 Å), 5 Pd (4 at 2.75 and 1 at 3.01 Å), 2 Nb at 2.99 Å and 4 Ta (2 at 3.10 and 2 at 3.38 Å)", "Nb": "6 B (2 at 2.41 and 4 at 2.44 Å), 5 Pd (4 at 2.76 and 1 at 3.04 Å), 2 Ta at 2.99 Å and 4 Nb (2 at 3.10 and 2 at 3.38 Å)", "Pd1": "1 B at 2.38 Å, 4 Pd at 2.74 Å, 4 Nb at 2.76 Å and 1 Ta at 3.01 Å", "Pd2": "1 B at 2.35 Å, 4 Pd at 2.74 Å, 4 Ta at 2.75 Å and 1 Nb at 3.04 Å", "B1": "2 B at 1.78 Å (121° apart), 1 Pd at 2.38 Å, 2 Ta at 2.41 Å and 4 Nb at 2.44 Å", "B2": "2 B at 1.78 Å (121° apart), 1 Pd at 2.35 Å, 2 Nb at 2.41 Å and 4 Ta at 2.44 Å"}, "lowest_mixture_of_other_formulas": [{"formula": "Nb3B4", "space_group": "Immm", "share_of_atoms": 0.292, "formation_energy_eV_per_atom": -0.837, "structure_is_from": "the Materials Project"}, {"formula": "Ta2NbB4", "space_group": "Immm", "share_of_atoms": 0.292, "formation_energy_eV_per_atom": -0.844, "structure_is_from": "OQMD"}, {"formula": "TaPd5", "space_group": "Cmmm", "share_of_atoms": 0.25, "formation_energy_eV_per_atom": -0.4, "structure_is_from": "Alexandria"}, {"formula": "TaPd3", "space_group": "I4/mmm", "share_of_atoms": 0.167, "formation_energy_eV_per_atom": -0.481, "structure_is_from": "the Materials Project"}], "energy_above_that_mixture_meV_per_atom": 10}, "structure": {"cell": {"a": 3.103, "b": 3.38, "c": 14.212}, "sites": [["Ta", "2a", 0, 0, 0], ["Nb", "2b", 0.5, 0, 0.1802], ["Pd", "2a", 0, 0, 0.7881], ["Pd", "2b", 0.5, 0, 0.3938], ["B", "2a", 0, 0, 0.6208], ["B", "2b", 0.5, 0, 0.5591]], "relaxed_in": "r²SCAN", "before_relaxation": {"source": "a calculated one from the Open Quantum Materials Database", "space_group": "Amm2", "cell": {"a": 3.114, "b": 3.413, "c": 14.306}, "sites": [["Ta", "2a", 0, 0, 0], ["Nb", "2b", 0.5, 0, 0.1796], ["Pd", "2a", 0, 0, 0.7877], ["Pd", "2b", 0.5, 0, 0.3941], ["B", "2a", 0, 0, 0.6203], ["B", "2b", 0.5, 0, 0.559]]}}, "notes_on_the_results": {"notes": ["The formation energy is relative to bcc Ta, bcc Nb, fcc Pd (ferromagnetic in r²SCAN, unlike the real metal; the moments lower that metal by about 10 meV per Pd atom) and α-rhombohedral B.", "No lower state came from starting with parallel or opposed spins."]}, "run_times": {"relaxation_and_ground_state": ["The learned potential PET-MAD, first guess at the structure, which DFT may not use (6 atoms): 16 s on 4 vCPUs (Intel Xeon).", "r²SCAN single point, 9 runs: from 8 s (6 atoms, 432 k-points, light settings) to 29 s (12 atoms, 240 k-points, spin-polarised, light settings) on 4 vCPUs (AMD EPYC), summing to 2.4 min.", "r²SCAN single point, 2 runs (12 atoms, spin-polarised, light settings): 11 s (216 k-points) and 14 s (240 k-points) on 16 vCPUs (AMD EPYC).", "r²SCAN relaxation (6 atoms, 512 k-points, 5 steps): 19 s on 4 vCPUs (AMD EPYC).", "r²SCAN relaxation (6 atoms, 1,200 k-points, 5 steps): 12 s on 16 vCPUs (AMD EPYC).", "r²SCAN single point with band energies (6 atoms, 576 k-points, bands at 490 k-points): 11 s on 16 vCPUs (AMD EPYC).", "r²SCAN single point with density of states (6 atoms, 240 k-points, 1,920-point k-mesh for the density of states): 17 s on 4 vCPUs (AMD EPYC).", "r²SCAN+SOC single point with density of states (6 atoms, 240 k-points, 1,920-point k-mesh for the density of states): 21 s on 16 vCPUs (AMD EPYC).", "Together these used 31 vCPU-minutes."]}}